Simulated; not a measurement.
{"property": "XPS core-level shifts at a defect", "host": "zinc-blende ZnS", "formula": "ZnS", "space_group": "F-43m", "defect": "a vacancy of S", "symbol": "v_S(0)", "charge": 0, "series": ["Core-level shifts of the host's atoms around native defects in zinc-blende ZnS"], "method": "Every value is calculated by DFT, and not measured, in the plane-wave PAW program VASP 6.6.1. The cell has 216 sites, on a lattice from r²SCAN in our DFT code, with one mean-value k-point, a cutoff of 320 eV, a finer grid for the density than usual and the PAW files S_GW and Zn. The start is the lowest state of this charge in an earlier search of many sites, shapes and spins, in r²SCAN and HSE06. Its relaxation is in the meta-GGA r²SCAN, as a closed shell. That state's bonds, charges and core levels are used to choose at most three atoms, within 5.5 Å of the defect. On that structure, r²SCAN, the screened hybrid HSE06 and the GGA PBEsol give each one's binding energy as the difference of two total energies (ΔSCF), without and with a whole core hole. Its electron leaves the cell, the valence electrons relax, and the atoms and the other core electrons are held. The hole has no spin, and there is no spin–orbit coupling. Such an energy holds a constant of the PAW file, so only its shift is given, from a reference in the same supercell. Our own code aligns each cell with the perfect one by its far atoms' core levels, and takes out the potential of a charged defect's images, as Kumagai and Oba's point charges (Phys. Rev. B 89, 195205) in the crystal's calculated static permittivity. Bader charges are from critic2, with the smooth valence density summed in the whole density's basins, so they can differ from all-electron ones. The warm-ups start from neutral atoms' density, which in a charged cell draws a harmless warning from VASP's mixer (BRMIX).", "definitions": "A positive shift is to a higher binding energy. It's that between two peaks of one sample, with one Fermi level, in the limit of few defects. A defect that moves the Fermi level also moves all the peaks together, which isn't counted. A charged defect's own potential is counted, with no screening by free carriers or by a nearby defect of the other sign. The initial-state part is from the Kohn–Sham core level in the ground state, and the screening part is the rest, which is negative where the electrons screen the hole better than at the reference. The final state is the one that an SCF with a closed shell reached, and there are no satellites, widths or intensities. Few atoms lie beside a dilute defect, so a shift doesn't show that its peak could be seen. A small v is a vacancy.", "lab_check": "This method missed its lab check, whose mark was a mean miss of 25%. On 36 shifts of a host's atom with one or two known bonds changed, r²SCAN's mean miss was 0.63 eV, or 56% of the measured shifts' mean size (59% in HSE06 and 52% in PBEsol). Of the 34 that were measured at 0.3 eV or more, it gave 33 the right sign and 1 almost no shift, but it gave the smaller shift of Si–H in silicon the wrong sign. All are lines of O, C, Si, Ge or As, so no metal's line was checked, and none was measured at a lone defect in a bulk crystal. They are of the same bond at a surface, at an interface or in a film, where its strain, screening and charge differ. Our shift was too large in 13 of the 14 where our defect was charged (mostly O–H), and too small in 15 of the 22 where it was neutral. On 6 shifts between two forms of a guest, mostly in heavily doped or implanted samples, r²SCAN's mean miss was 2.55 eV (89%), with every sign right. Most of that miss is from two shifts in SiO₂ between forms of opposite charge, which it made about 2.5 times too large.", "known_error": "In our tests in r²SCAN, a cell about twice as large moved 35 shifts at 16 charged defects by a mean 0.02 eV (1.5% of their mean size) and at most 0.08, and 12 shifts at 6 neutral ones by a mean 0.04 eV (6%) and at most 0.15, at a deep defect in silicon. A cutoff of 600 eV with harder PAW files for the light elements moved 20 shifts by a mean 0.01 eV (0.7%). Like atoms' core levels in the perfect cells differ by up to 0.04 eV, and mostly by under 0.01, so a shift of under 0.1 eV means little. Searching 61 defects again, with three times the random moves, found a lower state at 7 of their 183 stable charges (4%).", "notes": ["Any electrons in the empty site are counted in its neighbours' Bader charges, and can be shared out unevenly among like atoms, so only their sum is reliable.", "In our tests on a few gas molecules, the frozen core of this PAW file for S made S 2p shifts about 6% larger than all-electron ΔSCF's in PySCF."], "lines": [{"line": "Zn 2p", "atom": "Zn3", "which": "the Zn whose bonds the defect changes most, or one of several such, which is on or near a site of its own, 1.8 Å from the nearest part of the defect", "neighbours_in_r²SCAN": "3 S at 2.39 to 2.45 Å and 2 Zn at 2.89 Å", "Bader_charge_in_r²SCAN_e": 0.64, "against": "the line of Zn in the perfect crystal", "shift_eV": {"r²SCAN": 0.02, "HSE06": 0.05, "PBEsol": -0.01}, "agreement_between_methods": "The three methods agree that it's within 0.1 eV of zero. They span 0.06 eV.", "parts_in_r²SCAN_eV": {"initial_state": 0.16, "screening": -0.14}, "alignment_and_images_included_in_r²SCAN_eV": -0.04, "reference_sites_in_r²SCAN": [{"neighbours": "4 S at 2.33 Å", "Bader_charge_e": 0.94}]}, {"line": "S 2p", "atom": "S16", "which": "of the S at and around the defect, the one with the largest initial-state shift, which is on or near a site of its own, 3.8 Å from the nearest part of the defect", "neighbours_in_r²SCAN": "4 Zn at 2.26 to 2.36 Å", "Bader_charge_in_r²SCAN_e": -0.93, "against": "the line of S in the perfect crystal", "shift_eV": {"r²SCAN": 0.21, "HSE06": 0.21, "PBEsol": 0.18}, "agreement_between_methods": "The three methods agree on the sign. They span 0.03 eV, or 15% of their mean size.", "parts_in_r²SCAN_eV": {"initial_state": 0.22, "screening": -0.01}, "alignment_and_images_included_in_r²SCAN_eV": -0.04, "reference_sites_in_r²SCAN": [{"neighbours": "4 Zn at 2.33 Å", "Bader_charge_e": -0.94}]}, {"line": "Zn 2p", "atom": "Zn4", "which": "of the Zn at and around the defect, the one with the largest initial-state shift, which is on or near a site of its own, 2.7 Å from the nearest part of the defect", "neighbours_in_r²SCAN": "3 S at 2.26 Å", "Bader_charge_in_r²SCAN_e": 0.89, "against": "the line of Zn in the perfect crystal", "shift_eV": {"r²SCAN": 0.59, "HSE06": 0.63, "PBEsol": 0.53}, "agreement_between_methods": "The three methods agree on the sign. They span 0.10 eV, or 17% of their mean size.", "parts_in_r²SCAN_eV": {"initial_state": 0.64, "screening": -0.05}, "alignment_and_images_included_in_r²SCAN_eV": -0.04, "reference_sites_in_r²SCAN": [{"neighbours": "4 S at 2.33 Å", "Bader_charge_e": 0.94}]}], "structure_in_r²SCAN": {"shape": "A 4-fold site of S is empty. Of the host's other atoms, these have drawn together: Zn–Zn from 3.81 to 2.89 Å, Zn–Zn from 3.81 to 2.89 Å and Zn–Zn from 3.81 to 2.89 Å.", "largest_force_eV_per_Å": 0.01, "nearest_and_most_shifted_atoms": {"columns": "atom, x, y and z (Å from the defect's middle), Bader charge (e), and initial-state shift (eV; S 2p and Zn 2p) from its own site in the perfect crystal, or for one of the defect's own atoms from its reference", "rows": ["Zn1 0.937 -1.109 1.109 +0.64 +0.16", "Zn2 -1.109 0.937 1.109 +0.64 +0.16", "Zn3 -1.109 -1.109 -0.937 +0.64 +0.16", "Zn4 1.578 1.578 -1.578 +0.89 +0.64", "S5 2.570 -2.578 0.026 -0.94 -0.03", "S6 2.570 -0.026 2.579 -0.94 -0.03", "S7 -0.026 2.570 2.579 -0.94 -0.03", "S8 -2.578 2.570 0.026 -0.94 -0.03", "S9 -0.026 -2.579 -2.570 -0.94 -0.03", "S10 -2.579 -0.026 -2.570 -0.94 -0.03", "S11 -2.659 -2.659 0.020 -0.94 -0.11", "S12 -0.020 -2.659 2.659 -0.94 -0.11", "S13 -2.659 -0.020 2.659 -0.94 -0.11", "S14 2.717 2.717 0.005 -0.93 +0.22", "S15 2.717 -0.005 -2.717 -0.93 +0.22", "S16 -0.005 2.717 -2.717 -0.93 +0.22"]}, "primitive_cell_Å": ["2.6951 -2.6951 0.0000", "-2.6951 0.0000 -2.6951", "2.6951 2.6951 0.0000"], "supercell_matrix": [[-3, 0, 3], [-3, 0, -3], [-3, -6, -3]], "nearest_image_Å": 16.2}, "run_times": ["r²SCAN relaxation in VASP, with core levels and a triplet's single point (215 atoms): 7,689 s on 16 vCPUs (AMD EPYC).", "r²SCAN relaxation of the perfect cell in VASP, with core levels (216 atoms): 794 s on 16 vCPUs (Intel Xeon).", "r²SCAN single point in VASP, and its Bader charges in critic2, 2 runs (215 to 216 atoms): 788 to 1,267 s each on 16 vCPUs (AMD EPYC, Intel Xeon).", "r²SCAN single points without a core hole and with each, in VASP, from a semilocal warm-up, 3 runs (215 to 216 atoms): 1,336 to 2,493 s each on 16 vCPUs (AMD EPYC, Intel Xeon).", "HSE06 single point without a core hole, in VASP, from a semilocal warm-up, 2 runs (215 to 216 atoms): 3,442 to 4,450 s each on 16 vCPUs (AMD EPYC, Intel Xeon).", "HSE06 single point with a core hole, in VASP, from a semilocal warm-up, 5 runs (215 to 216 atoms): 3,780 to 5,189 s each on 16 vCPUs (AMD EPYC, Intel Xeon).", "PBEsol single points without a core hole and with each, in VASP, from a semilocal warm-up, 3 runs (215 to 216 atoms): 1,178 to 2,836 s each on 16 vCPUs (AMD EPYC, Intel Xeon).", "PBEsol single point without a core hole, in VASP, from a semilocal warm-up (216 atoms): 475 s on 16 vCPUs (AMD EPYC)."]}